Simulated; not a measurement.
{"material": "amorphous SiO₂/largely crystalline HfO₂ with an oxide layer of 75% Li and 25% Mo", "family": "dipole layers between amorphous silica and largely crystalline hafnia", "design": {"dopant": "Mo", "codopant": "Li", "share": 75}, "added_cations_1e14_per_cm2": {"Li": 5.44, "Mo": 1.81}, "method": "Learned potentials made this structure. NEP89 quenched the two films, and PET-MAD relaxed them, and then, with every mass set to 25 u, melted the middle of the stack at 5000 K, held it at 3200 K for 4.5 ps, cooled it to 1400 K in 9 ps and then to 100 K, and relaxed it. r²SCAN at 500 eV (PAW, Γ point, dipole correction) then relaxed it for up to 12 steps, towards 0.12 eV/Å. Atoms tagged 0 stayed where the potentials put them, and those tagged 2 moved as one body. The undoped stacks' and crystalline oxides' values were calculated beforehand in the DFT code, with the same PAW files. A threshold shift is the vacuum step of a blank, which is the same stack with a layer of HfO₂, less this stack's.", "check_against_measurements": "This method missed its check: for six elements, differences between mean shifts were 0.32 V off, where 0.25 was allowed and predicting no change gives 0.44. That supports a large change's direction, and not its size. The other quantities are unchecked. No measured shift was compared for Li. No measured shift was compared for Mo.", "limits": "There is no silicon channel, gate metal or fixed charge, and the layer was put at the interface by hand. The potentials have no explicit long-range electrostatics. PET-MAD's energies favour large dipoles more than r²SCAN's do, so it probably exaggerates differences between layers. The slab's free faces can set its gap. The melt's height is fixed by an assumed volume for each oxide, which the added thickness mostly repeats.", "note": "This is one small glass. Its step scatters from glass to glass by 0.6 to 1.2 V, depending on the layer, so only the mean of many is a prediction. A state's shares are as the DFT code divides it among the atoms, and another division would give other shares.", "zero_of_the_shifts": "The blank only adds HfO₂ to HfO₂, which should shift nothing, yet its vacuum step lies 0.26 ± 0.05 V from that of the stack with no layer, for an unknown cause. So the zero of these shifts is unsure by about that much, and those from the blank were mostly more negative than the measured ones.", "threshold_shift_of_all_cells_V": {"mean": -0.818, "standard_error": 0.082, "cells": 128, "mean_from_the_stack_with_no_layer": -0.553}, "r2SCAN": {"vacuum_step_hafnia_less_silica_eV": -0.465, "slab_gap_eV": 2.506, "highest_filled_state_shares": {"O": 0.93, "Si": 0.04, "Hf": 0.0, "Mo": 0.0, "Li": 0.02}, "lowest_empty_state_shares": {"O": 0.37, "Si": 0.01, "Hf": 0.04, "Mo": 0.58, "Li": 0.0}, "threshold_shift_V": -0.303, "largest_force_left_eV_per_angstrom": 0.06, "dopants": {"Li": {"effective_coordination_number": 2.71, "oxygen_bond_angstrom": 1.933, "share_of_its_oxygens_on_Si": 0.56, "share_of_its_oxygens_on_Hf": 0.33}, "Mo": {"effective_coordination_number": 4.32, "oxygen_bond_angstrom": 1.821, "share_of_its_oxygens_on_Si": 0.1, "share_of_its_oxygens_on_Hf": 0.7}}, "Si_O_Si_bridges": 42, "oxygens_on_one_Si": 12, "O_O_bonds": 0}, "structure_from_the_learned_potentials": {"cell_angstrom": [10.5, 10.5, 28.0], "elements": "O Si Si O O Si Si O O Si O O O O O O Si Si O O O O O Si O O O O O Si O O Si Si Si O O O O O Si O Si O O Si O Si O O O O O O Si Si Si O Si O Si O O O O O Si Si Si O O O O O Hf O O O O O Hf O Hf O Hf O O O O Hf O O O O O Hf O Hf Hf O Hf O O Hf Hf O O O O Hf O O Hf O O Hf Hf O Hf Hf O Hf Hf O O O Hf O O O O Hf O Hf O O Hf Hf O O O O O O Mo O Li O O O O Li O Li Li O Mo Li O Li O", "tags": "10001001011011011111001100001111101001110010110010011001110010110010011122221221212122121122222112222121121211221221121211111121211221122211111111111111111111111", "positions_angstrom": [[9.088, 10.436, 11.844], [0.858, 0.258, 6.42], [0.683, 7.931, 6.072], [0.767, 7.976, 7.702], [5.455, 2.172, 11.618], [5.648, 7.048, 6.327], [1.409, 3.101, 6.485], [2.127, 8.326, 9.523], [6.904, 7.275, 5.274], [4.054, 1.529, 11.097], [5.116, 5.343, 15.362], [8.52, 2.298, 7.948], [7.653, 1.846, 10.359], [4.304, 0.083, 10.417], [2.857, 6.079, 7.792], [2.84, 1.343, 12.2], [4.089, 5.093, 14.054], [6.9, 1.392, 11.721], [10.096, 5.253, 11.965], [1.229, 1.312, 10.187], [10.346, 3.455, 6.227], [1.143, 9.414, 5.538], [1.029, 9.795, 11.842], [10.042, 9.214, 11.398], [4.306, 6.373, 5.671], [8.108, 4.556, 6.726], [7.948, 8.412, 7.359], [8.141, 2.042, 5.474], [6.474, 10.327, 11.764], [8.154, 2.984, 9.363], [8.598, 4.775, 19.009], [1.422, 3.837, 10.607], [4.606, 6.565, 11.435], [8.178, 8.204, 5.738], [5.516, 9.532, 10.716], [1.36, 10.481, 7.943], [1.685, 6.778, 5.544], [3.544, 2.557, 9.93], [6.403, 9.339, 9.365], [4.135, 3.672, 13.423], [8.206, 0.493, 6.028], [6.148, 6.028, 7.475], [9.822, 1.569, 18.256], [6.993, 0.261, 7.123], [3.238, 9.902, 16.482], [1.319, 0.891, 11.763], [1.627, 2.932, 8.072], [8.802, 3.104, 6.551], [10.085, 9.182, 9.722], [5.395, 8.51, 7.056], [6.852, 3.969, 8.977], [9.448, 3.814, 9.872], [3.31, 6.233, 10.44], [9.749, 0.4, 6.542], [2.838, 5.842, 6.198], [1.933, 2.679, 9.625], [0.108, 4.796, 10.537], [5.818, 5.676, 10.966], [6.639, 9.308, 7.791], [1.596, 1.596, 5.852], [9.305, 1.001, 13.057], [2.412, 4.269, 5.912], [4.961, 8.166, 11.289], [9.499, 7.845, 11.942], [9.667, 7.594, 5.549], [8.064, 9.692, 5.033], [2.274, 6.671, 9.286], [0.899, 9.18, 8.793], [7.376, 5.182, 8.043], [8.28, 6.086, 8.985], [0.238, 1.725, 12.664], [0.737, 6.027, 9.577], [4.591, 6.652, 21.156], [4.261, 8.402, 22.966], [3.112, 10.152, 22.54], [7.07, 4.902, 22.92], [7.769, 10.391, 16.855], [9.514, 8.405, 22.964], [7.112, 10.156, 20.961], [9.087, 2.804, 17.455], [0.449, 1.403, 21.434], [0.9, 6.319, 17.218], [5.705, 4.902, 21.442], [7.939, 8.285, 18.904], [3.115, 3.152, 22.538], [1.818, 4.908, 22.916], [2.682, 1.002, 18.223], [7.118, 6.646, 20.959], [5.111, 1.189, 15.731], [7.215, 10.132, 18.761], [4.588, 3.152, 21.147], [4.587, 10.155, 21.156], [9.84, 6.656, 21.151], [1.816, 1.403, 22.906], [9.513, 4.908, 22.967], [1.575, 9.593, 17.937], [1.006, 3.477, 17.119], [8.368, 6.653, 22.544], [5.703, 1.405, 21.445], [9.511, 1.398, 22.962], [8.367, 3.154, 22.549], [2.501, 5.218, 14.673], [1.863, 3.156, 20.954], [2.09, 3.186, 18.662], [4.947, 4.638, 17.39], [7.119, 3.153, 20.962], [3.057, 7.299, 15.945], [9.839, 3.157, 21.158], [0.52, 1.858, 19.3], [9.532, 6.472, 13.498], [9.833, 10.153, 21.145], [7.072, 8.402, 22.912], [9.99, 4.773, 17.386], [1.863, 10.15, 20.953], [1.867, 6.652, 20.954], [7.363, 3.041, 18.873], [7.398, 6.394, 18.756], [4.258, 1.407, 22.966], [6.988, 6.692, 15.379], [3.115, 6.652, 22.542], [3.072, 8.157, 18.391], [4.605, 8.379, 16.904], [1.954, 6.595, 18.92], [8.22, 6.016, 16.885], [0.701, 4.866, 19.283], [0.683, 8.731, 16.358], [0.454, 4.907, 21.439], [2.382, 1.662, 15.119], [1.82, 8.405, 22.911], [8.687, 7.928, 14.962], [0.698, 8.332, 19.284], [8.366, 10.152, 22.542], [7.069, 1.407, 22.921], [9.352, 9.547, 15.924], [5.399, 9.398, 18.449], [4.26, 4.898, 22.961], [0.453, 8.406, 21.436], [5.701, 8.404, 21.442], [5.718, 6.645, 17.526], [5.96, 1.416, 19.325], [5.99, 4.768, 19.265], [5.872, 8.297, 15.409], [8.524, 1.239, 19.196], [9.469, 0.378, 14.503], [3.506, 1.279, 16.349], [10.352, 5.492, 15.195], [6.903, 1.6, 16.1], [6.419, 3.317, 17.153], [4.22, 6.35, 13.007], [3.269, 5.047, 18.587], [7.883, 1.825, 12.951], [9.567, 7.247, 8.779], [3.708, 2.986, 17.254], [7.536, 6.204, 10.729], [4.286, 0.251, 19.193], [0.937, 7.478, 13.957], [1.507, 6.613, 15.375], [5.357, 4.026, 10.379], [10.365, 0.3, 17.424], [2.6, 2.794, 13.637], [7.662, 5.907, 13.702]]}, "structure_after_r2SCAN": {"cell_angstrom": [10.5, 10.5, 28.0], "elements": "O Si Si O O Si Si O O Si O O O O O O Si Si O O O O O Si O O O O O Si O O Si Si Si O O O O O Si O Si O O Si O Si O O O O O O Si Si Si O Si O Si O O O O O Si Si Si O O O O O Hf O O O O O Hf O Hf O Hf O O O O Hf O O O O O Hf O Hf Hf O Hf O O Hf Hf O O O O Hf O O Hf O O Hf Hf O Hf Hf O Hf Hf O O O Hf O O O O Hf O Hf O O Hf Hf O O O O O O Mo O Li O O O O Li O Li Li O Mo Li O Li O", "tags": "10001001011011011111001100001111101001110010110010011001110010110010011122221221212122121122222112222121121211221221121211111121211221122211111111111111111111111", "positions_angstrom": [[9.074, 10.5, 11.77], [0.858, 0.258, 6.42], [0.683, 7.931, 6.072], [0.767, 7.976, 7.702], [5.474, 2.201, 11.642], [5.648, 7.048, 6.327], [1.409, 3.101, 6.485], [2.112, 8.327, 9.529], [6.904, 7.275, 5.274], [4.063, 1.589, 11.115], [5.059, 5.345, 15.166], [8.52, 2.298, 7.948], [7.644, 1.845, 10.346], [4.329, 0.169, 10.381], [2.857, 6.079, 7.792], [2.843, 1.348, 12.191], [4.001, 5.15, 13.886], [6.904, 1.404, 11.717], [10.063, 5.288, 11.902], [1.26, 1.329, 10.166], [10.346, 3.455, 6.227], [1.143, 9.414, 5.538], [1.0, 9.822, 11.822], [10.015, 9.262, 11.352], [4.306, 6.373, 5.671], [8.108, 4.556, 6.726], [7.948, 8.412, 7.359], [8.141, 2.042, 5.474], [6.466, 10.343, 11.771], [8.147, 2.984, 9.356], [8.57, 4.876, 18.809], [1.418, 3.862, 10.599], [4.578, 6.63, 11.366], [8.178, 8.204, 5.738], [5.505, 9.589, 10.694], [1.36, 10.481, 7.943], [1.685, 6.778, 5.544], [3.557, 2.62, 9.946], [6.413, 9.376, 9.36], [3.986, 3.789, 13.123], [8.206, 0.493, 6.028], [6.148, 6.028, 7.475], [9.785, 1.649, 18.061], [6.993, 0.261, 7.123], [3.199, 9.996, 16.267], [1.333, 0.909, 11.741], [1.627, 2.932, 8.072], [8.802, 3.104, 6.551], [10.07, 9.219, 9.684], [5.395, 8.51, 7.056], [6.852, 3.969, 8.977], [9.455, 3.795, 9.85], [3.288, 6.234, 10.404], [9.749, 0.4, 6.542], [2.838, 5.842, 6.198], [1.95, 2.706, 9.625], [0.094, 4.799, 10.496], [5.804, 5.756, 10.909], [6.639, 9.308, 7.791], [1.596, 1.596, 5.852], [9.32, 1.049, 12.993], [2.412, 4.269, 5.912], [4.896, 8.23, 11.206], [9.431, 7.891, 11.844], [9.667, 7.594, 5.549], [8.064, 9.692, 5.033], [2.252, 6.677, 9.264], [0.899, 9.18, 8.793], [7.376, 5.182, 8.043], [8.281, 6.082, 8.988], [0.241, 1.784, 12.594], [0.717, 6.028, 9.532], [4.564, 6.751, 20.942], [4.234, 8.5, 22.753], [3.086, 10.251, 22.327], [7.043, 5.001, 22.706], [7.723, 10.523, 16.653], [9.487, 8.504, 22.75], [7.086, 10.254, 20.747], [9.063, 2.884, 17.252], [0.422, 1.501, 21.22], [0.876, 6.397, 17.028], [5.678, 5.0, 21.228], [7.937, 8.383, 18.616], [3.088, 3.25, 22.324], [1.791, 5.006, 22.703], [2.666, 1.085, 18.026], [7.092, 6.745, 20.745], [5.059, 1.313, 15.468], [7.184, 10.234, 18.554], [4.562, 3.251, 20.934], [4.56, 10.254, 20.942], [9.813, 6.754, 20.937], [1.789, 1.501, 22.693], [9.486, 5.006, 22.753], [1.555, 9.677, 17.753], [0.985, 3.562, 16.916], [8.342, 6.751, 22.33], [5.677, 1.503, 21.232], [9.484, 1.497, 22.748], [8.34, 3.252, 22.335], [2.438, 5.241, 14.55], [1.836, 3.255, 20.74], [2.06, 3.275, 18.461], [4.909, 4.714, 17.198], [7.092, 3.252, 20.749], [3.045, 7.367, 15.741], [9.812, 3.255, 20.945], [0.49, 1.959, 19.086], [9.471, 6.522, 13.406], [9.806, 10.251, 20.932], [7.045, 8.501, 22.699], [9.963, 4.847, 17.187], [1.836, 10.248, 20.74], [1.841, 6.75, 20.74], [7.34, 3.138, 18.668], [7.367, 6.486, 18.534], [4.231, 1.506, 22.752], [6.904, 6.757, 15.195], [3.088, 6.75, 22.328], [3.044, 8.238, 18.17], [4.575, 8.489, 16.697], [1.936, 6.681, 18.724], [8.165, 6.076, 16.675], [0.675, 4.958, 19.071], [0.658, 8.777, 16.186], [0.427, 5.005, 21.226], [2.309, 1.779, 14.949], [1.793, 8.503, 22.697], [8.62, 7.978, 14.819], [0.679, 8.41, 19.076], [8.34, 10.25, 22.329], [7.042, 1.505, 22.708], [9.304, 9.57, 15.817], [5.372, 9.477, 18.259], [4.233, 4.997, 22.747], [0.426, 8.505, 21.222], [5.674, 8.502, 21.228], [5.684, 6.734, 17.287], [5.925, 1.513, 19.106], [5.963, 4.87, 19.052], [5.819, 8.381, 15.188], [8.494, 1.337, 19.013], [9.523, 0.367, 14.399], [3.47, 1.373, 16.136], [10.31, 5.54, 15.04], [6.855, 1.732, 15.876], [6.388, 3.399, 16.952], [4.167, 6.464, 12.93], [3.242, 5.131, 18.388], [7.892, 1.864, 12.935], [9.598, 7.219, 8.832], [3.68, 3.062, 17.058], [7.548, 6.226, 10.766], [4.272, 0.357, 18.978], [0.886, 7.536, 13.797], [1.48, 6.698, 15.217], [5.349, 4.06, 10.471], [10.32, 0.349, 17.269], [2.388, 3.025, 13.531], [7.601, 5.952, 13.532]]}, "run_times": ["melt and quench of 2 cells with the learned potential PET-MAD, 64 runs (161 atoms): 2,026 to 5,312 s each on 4 vCPUs (AMD EPYC, Intel Xeon).", "r²SCAN relaxation, 128 runs (161 atoms): 101 to 1,311 s each on 16 vCPUs (AMD EPYC, Intel Xeon).", "HSE06 single point, 4 runs (161 atoms): 416 to 1,036 s each on 16 vCPUs (AMD EPYC, Intel Xeon)."]}